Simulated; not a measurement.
{"formula": "CeIr2Ge2", "space_group": "P4/nmm", "property": "relaxed structure and formation energy", "method": {"name": "r²SCAN", "program": "our DFT code", "known_error": "On alloys and other crystals with few anions or none in our tests, it missed measured formation enthalpies by 0.05 eV per atom and volumes by 1.5% on average."}, "notes": ["A learned potential took the relaxation's first steps, and DFT finished it. No distortion of lower symmetry was looked for, except any that an order of spins or orbitals brings, so the crystal may be unstable against one.", "The values with spin–orbit coupling rest on a further run, with no atom moved and the spins started along c. All the others leave it out. In our tests on six compounds, our DFT code and VASP differed by 0.01 eV per atom on average in the coupling's effect on the formation energy.", "The hull is built from a list of measured and predicted phases of these elements, in the same method. Most of those were relaxed by a learned potential and then loosely by DFT, which in a few left the potential's cell as it was.", "In our tests the cohesive energies of 22 transition metals missed by 0.4 eV per atom on average, and a compound carries its elements' errors in proportion.", "The states at the Fermi level are averaged over about 0.1 eV.", "A label such as Ir1 counts that element's sites, in the structure's order.", "The formation energy is relative to fcc Ce, fcc Ir and diamond Ge.", "r²SCAN leaves the 4f electron of trivalent Ce at the Fermi level, which can make an insulator a metal. A partly filled 4f shell has several states in r²SCAN, and a calculation can end in one that is up to 0.1 eV per atom above the lowest.", "r²SCAN can give a metal moments that are too large, or that the real one lacks, and can choose the wrong order.", "The moment on Ce is the spin alone, without the orbital moment, which opposes the spin and is usually larger."], "caution": "Some of these results are doubtful; see the notes after them.", "values": {"formation_energy_eV_per_atom": -0.858, "energy_above_hull_meV_per_atom": 0, "cohesive_energy_eV_per_atom": 6.05, "band_gap_eV": 0.0, "states_at_fermi_level_per_eV_per_atom": 0.68, "unenhanced_sommerfeld_coefficient_mJ_per_K2_per_mol_of_atoms": 1.59, "density_g_per_cm3": 12.2, "volume_Å3_per_atom": 18.24, "magnetic_order": "ferromagnetic", "kind_of_order_is_decided_in_this_method": false, "net_moment_μB_per_formula_unit": 0.81, "formation_energy_with_spin_orbit_eV_per_atom": -0.848, "band_gap_with_spin_orbit_eV": 0.0, "states_at_fermi_level_with_spin_orbit_per_eV_per_atom": 0.71, "dimensions_of_bonding": 3, "is_polar": false, "nearest_neighbours_Å": {"Ir–Ge": 2.43, "Ce–Ir": 3.23}, "neighbours": {"Ce": "8 Ir (4 at 3.23 and 4 at 3.34 Å) and 8 Ge (4 at 3.25 and 4 at 3.26 Å) [1 more Ge at 3.89 Å]", "Ir1": "4 Ge at 2.50 Å, 4 Ir at 3.01 Å and 4 Ce at 3.34 Å", "Ir2": "5 Ge (1 at 2.43 and 4 at 2.49 Å) and 4 Ce at 3.23 Å", "Ge1": "4 Ir at 2.49 Å, 4 Ge at 3.01 Å and 4 Ce at 3.25 Å", "Ge2": "5 Ir (1 at 2.43 and 4 at 2.50 Å) and 4 Ce at 3.26 Å [1 more Ce at 3.89 Å]"}, "lowest_mixture_of_other_formulas": [{"formula": "Ce4Ir7Ge6", "space_group": "Im-3m", "share_of_atoms": 0.523, "formation_energy_eV_per_atom": -0.845, "structure_is_by_analogy": true}, {"formula": "Ce2Ir3Ge5", "space_group": "Ibam", "share_of_atoms": 0.308, "formation_energy_eV_per_atom": -0.812, "structure_is_from": "the Materials Project"}, {"formula": "CeIr6Ge4", "space_group": "P-6m2", "share_of_atoms": 0.169, "formation_energy_eV_per_atom": -0.536, "structure_is_by_analogy": true}], "energy_above_that_mixture_meV_per_atom": -76}, "measured": ["Measured at an unlisted temperature: a = 4.240 Å and c = 10.090 Å (Mathur and Frost, Journal of Alloys and Compounds 215, 325, 1994; COD 1527776). The relaxed volume is 0.6% larger. In the measured cell, the relaxed fractional coordinates put every atom within 0.10 Å of its measured place.", "Measured: volume 18.14 Å³/atom (diffraction)."], "structure": {"origin_choice": 2, "cell": {"a": 4.255, "c": 10.076}, "sites": [["Ce", "2c", 0.25, 0.25, 0.2556], ["Ir", "2a", 0.75, 0.25, 0], ["Ir", "2c", 0.25, 0.25, 0.6278], ["Ge", "2b", 0.75, 0.25, 0.5], ["Ge", "2c", 0.25, 0.25, 0.8693]], "relaxed_in": "r²SCAN", "before_relaxation": {"source": "a measured one from the Crystallography Open Database", "space_group": "P4/nmm", "origin_choice": 2, "cell": {"a": 4.24, "c": 10.09}, "sites": [["Ce", "2c", 0.25, 0.25, 0.26], ["Ir", "2a", 0.75, 0.25, 0], ["Ir", "2c", 0.25, 0.25, 0.63], ["Ge", "2b", 0.75, 0.25, 0.5], ["Ge", "2c", 0.25, 0.25, 0.86]]}}, "notes_on_the_results": {"notes": ["Another state ties with parallel spins, which are shown by convention.", "Learned potentials relaxed some other structures of this formula and put them higher, and DFT didn't calculate them, so one may still be lower. The nearest is in space group I4/mmm, and is estimated to lie about 25 meV per atom higher.", "The relaxed crystal is itself among the listed phases, one from the Materials Project, and the Materials Project or the COD lists a sample in its space group.", "The magnetic order is undecided, since the lowest states are too close to rank with confidence."]}, "run_times": {"relaxation_and_ground_state": ["Our DFT code, r²SCAN single point, 5 runs (10 atoms): from 19 s (64 k-points, spin-polarised) to 2.8 min (486 k-points, spin-polarised) on 4 vCPUs, summing to 7.2 min.", "Our DFT code, r²SCAN single point, 7 runs (spin-polarised): from 40 s (10 atoms, 512 k-points) to 2.8 min (20 atoms, 256 k-points) on 16 vCPUs (AMD EPYC), summing to 10 min.", "Our DFT code, r²SCAN relaxation (10 atoms, 200 k-points, spin-polarised, 5 steps): 3.0 min on 4 vCPUs (Intel Xeon 6975P-C).", "Our DFT code, r²SCAN single point with band energies (10 atoms, 512 k-points, bands at 126 k-points, spin-polarised): 4.5 min on 4 vCPUs (Intel Xeon Platinum 8488C).", "Our DFT code, r²SCAN single point with density of states (10 atoms, 147 k-points, 1,176-point k-mesh for the density of states, spin-polarised): 2.8 min on 4 vCPUs (Intel Xeon Platinum 8259CL).", "Our DFT code, r²SCAN+SOC single point with density of states (10 atoms, 147 k-points, 1,176-point k-mesh for the density of states): 7.5 min on 4 vCPUs (Intel Xeon 6975P-C).", "Together these used 4.4 vCPU-hours."]}}